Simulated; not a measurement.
{"material": "amorphous SiO₂/largely crystalline HfO₂ with an oxide layer of 50% B and 50% Mg", "family": "dipole layers between amorphous silica and largely crystalline hafnia", "design": {"dopant": "Mg", "codopant": "B", "share": 50}, "added_cations_1e14_per_cm2": {"B": 3.63, "Mg": 3.63}, "method": "Learned potentials made this structure. NEP89 quenched the two films, and PET-MAD relaxed them, and then, with every mass set to 25 u, melted the middle of the stack at 5000 K, held it at 3200 K for 4.5 ps, cooled it to 1400 K in 9 ps and then to 100 K, and relaxed it. r²SCAN at 500 eV (PAW, Γ point, dipole correction) then relaxed it for up to 12 steps, towards 0.12 eV/Å. Atoms tagged 0 stayed where the potentials put them, and those tagged 2 moved as one body. The undoped stacks' and crystalline oxides' values were calculated beforehand in the DFT code, with the same PAW files. A threshold shift is the vacuum step of a blank, which is the same stack with a layer of HfO₂, less this stack's.", "check_against_measurements": "This method missed its check: for six elements, differences between mean shifts were 0.32 V off, where 0.25 was allowed and predicting no change gives 0.44. That supports a large change's direction, and not its size. The other quantities are unchecked.", "limits": "There is no silicon channel, gate metal or fixed charge, and the layer was put at the interface by hand. The potentials have no explicit long-range electrostatics. PET-MAD's energies favour large dipoles more than r²SCAN's do, so it probably exaggerates differences between layers. The slab's free faces can set its gap. The melt's height is fixed by an assumed volume for each oxide, which the added thickness mostly repeats.", "note": "This is one small glass. Its step scatters from glass to glass by 0.6 to 1.2 V, depending on the layer, so only the mean of many is a prediction. A state's shares are as the DFT code divides it among the atoms, and another division would give other shares.", "zero_of_the_shifts": "The blank only adds HfO₂ to HfO₂, which should shift nothing, yet its vacuum step lies 0.26 ± 0.05 V from that of the stack with no layer, for an unknown cause. So the zero of these shifts is unsure by about that much, and those from the blank were mostly more negative than the measured ones. This layer's mean shift is negative from the blank and positive from the stack with no layer, so the calculation doesn't show which way it moves a threshold.", "threshold_shift_of_all_cells_V": {"mean": -0.23, "standard_error": 0.079, "cells": 127, "mean_from_the_stack_with_no_layer": 0.039}, "r2SCAN": {"vacuum_step_hafnia_less_silica_eV": -1.47, "slab_gap_eV": 4.152, "highest_filled_state_shares": {"O": 0.95, "Si": 0.03, "Hf": 0.0, "Mg": 0.01, "B": 0.0}, "lowest_empty_state_shares": {"O": 0.39, "Si": 0.0, "Hf": 0.6, "Mg": 0.0, "B": 0.0}, "threshold_shift_V": -0.32, "largest_force_left_eV_per_angstrom": 0.113, "dopants": {"B": {"effective_coordination_number": 3.19, "oxygen_bond_angstrom": 1.4, "share_of_its_oxygens_on_Si": 0.33, "share_of_its_oxygens_on_Hf": 0.75}, "Mg": {"effective_coordination_number": 4.26, "oxygen_bond_angstrom": 1.988, "share_of_its_oxygens_on_Si": 0.19, "share_of_its_oxygens_on_Hf": 0.81}}, "Si_O_Si_bridges": 44, "oxygens_on_one_Si": 8, "O_O_bonds": 0}, "structure_from_the_learned_potentials": {"cell_angstrom": [10.5, 10.5, 29.0], "elements": "O O Si O Si O Si O O O O Si O Si O O Si O O O O O O Si O O O O Si O O O Si Si Si O O Si O O Si O Si O O Si Si O O Si O Si Si O Si Si O O O O O O O O O O O Si O O Si Si Hf O O Hf O Hf Hf O O O O O O Hf O Hf O O O O O Hf Hf O Hf Hf O O Hf Hf O O Hf Hf Hf O O Hf O Hf O O O O O O Hf Hf O O O Hf O Hf O O O O O O O O O O O O Hf O O O Hf Hf Mg B O Mg O O O Mg O B O B O Mg O O O B", "tags": "111000110001001010101111110011110111101001001100010100001011100110110101222222112212222211212222122111211211212111222212121211211121111121121121111111111111111111", "positions_angstrom": [[6.872, 2.656, 10.395], [3.586, 6.37, 9.779], [0.53, 6.343, 11.218], [10.055, 2.446, 9.278], [4.059, 4.326, 6.328], [10.076, 6.903, 8.12], [2.659, 7.367, 13.047], [4.866, 2.403, 12.005], [9.13, 8.247, 6.241], [6.52, 6.773, 8.083], [8.006, 0.011, 6.173], [4.001, 7.862, 10.323], [5.602, 4.932, 6.262], [1.937, 6.441, 6.02], [1.156, 7.327, 10.065], [5.473, 0.71, 6.911], [6.757, 5.379, 12.267], [7.048, 4.171, 8.315], [9.864, 7.22, 11.89], [9.766, 10.467, 8.026], [8.862, 0.37, 10.487], [5.609, 7.98, 10.23], [3.491, 9.202, 9.482], [3.525, 0.346, 9.566], [4.79, 4.081, 9.903], [8.22, 9.262, 12.246], [3.003, 5.303, 5.482], [2.064, 6.485, 7.645], [1.822, 1.402, 12.068], [7.294, 4.102, 13.099], [2.055, 3.99, 9.731], [3.494, 6.59, 14.181], [3.913, 1.186, 6.755], [8.384, 7.757, 11.608], [6.406, 4.06, 9.785], [5.059, 0.703, 10.004], [1.676, 6.239, 12.348], [9.46, 9.825, 6.536], [7.036, 5.24, 10.674], [7.665, 1.368, 8.368], [1.809, 9.397, 6.278], [8.132, 7.814, 10.021], [6.841, 5.403, 7.26], [6.835, 9.361, 8.287], [6.91, 0.741, 12.014], [0.574, 3.458, 10.236], [6.793, 7.977, 9.142], [0.389, 10.054, 5.752], [3.007, 0.001, 6.045], [4.618, 5.435, 14.058], [3.948, 2.685, 6.036], [3.439, 4.792, 9.362], [1.074, 7.456, 8.481], [0.328, 6.162, 5.715], [9.141, 1.09, 9.042], [9.542, 6.713, 6.593], [2.824, 1.715, 13.302], [3.537, 4.511, 7.809], [3.862, 3.979, 14.033], [5.178, 5.585, 12.51], [10.425, 4.916, 10.661], [3.166, 1.264, 8.2], [1.465, 8.93, 7.84], [0.894, 2.645, 11.599], [3.549, 8.021, 11.851], [2.218, 7.992, 5.516], [0.824, 0.297, 12.681], [5.876, 1.594, 11.065], [8.254, 5.712, 6.48], [2.526, 0.816, 10.739], [6.946, 0.243, 7.417], [4.239, 2.508, 13.509], [9.843, 8.787, 23.08], [2.839, 2.289, 21.512], [8.088, 4.693, 23.507], [8.092, 0.879, 21.992], [9.838, 2.292, 21.509], [4.59, 0.879, 21.995], [1.146, 5.227, 17.991], [1.017, 1.41, 19.86], [2.84, 7.537, 21.495], [1.091, 9.931, 23.512], [8.162, 0.876, 19.948], [8.094, 9.936, 23.513], [9.842, 5.01, 21.693], [6.342, 8.788, 23.084], [6.34, 10.264, 21.703], [1.093, 6.125, 21.975], [8.172, 8.694, 18.745], [8.362, 2.996, 15.197], [4.588, 9.935, 23.518], [7.769, 3.377, 19.418], [9.846, 7.538, 21.493], [2.842, 3.543, 23.093], [6.341, 3.546, 23.088], [8.089, 2.25, 23.464], [3.121, 7.376, 19.282], [9.84, 3.544, 23.091], [9.843, 10.264, 21.697], [7.716, 6.236, 19.869], [7.381, 1.912, 14.0], [2.835, 2.154, 19.396], [4.592, 2.248, 23.469], [4.623, 8.765, 19.005], [10.241, 8.209, 19.058], [1.091, 0.878, 21.991], [9.651, 2.251, 19.402], [0.27, 4.719, 16.133], [1.091, 7.489, 23.451], [0.95, 8.796, 15.459], [1.092, 4.687, 23.509], [8.122, 6.833, 16.973], [10.203, 3.906, 18.566], [7.864, 8.505, 15.999], [6.341, 5.011, 21.687], [8.094, 7.495, 23.446], [6.336, 2.29, 21.508], [2.843, 5.008, 21.695], [6.408, 7.892, 19.466], [8.092, 6.128, 21.973], [2.386, 3.78, 18.512], [4.593, 4.692, 23.509], [8.94, 5.994, 15.223], [2.841, 8.786, 23.083], [2.68, 6.482, 17.657], [6.417, 1.862, 19.389], [1.087, 2.244, 23.466], [4.774, 6.262, 19.862], [4.577, 1.035, 19.876], [6.458, 0.457, 17.868], [6.343, 7.54, 21.494], [7.622, 0.363, 15.214], [1.15, 6.53, 19.776], [1.702, 9.083, 18.979], [5.217, 3.361, 18.768], [9.924, 6.684, 17.901], [4.595, 7.494, 23.446], [7.664, 4.793, 17.146], [6.521, 4.889, 18.807], [2.841, 10.262, 21.699], [10.199, 9.32, 17.301], [6.288, 6.806, 17.818], [4.592, 6.126, 21.974], [8.253, 10.315, 17.079], [8.085, 9.208, 14.25], [10.17, 0.21, 13.341], [5.412, 1.898, 14.433], [7.45, 4.692, 15.016], [1.959, 8.594, 13.801], [2.779, 0.6, 18.054], [0.575, 6.924, 15.386], [4.632, 10.405, 18.041], [2.42, 9.304, 16.697], [10.28, 5.834, 15.504], [9.027, 0.897, 12.882], [8.28, 0.2, 11.744], [7.452, 6.851, 12.582], [9.262, 3.47, 16.808], [9.243, 1.534, 17.537], [10.027, 9.876, 14.415], [5.789, 5.584, 15.104], [2.186, 9.861, 17.908]]}, "structure_after_r2SCAN": {"cell_angstrom": [10.5, 10.5, 29.0], "elements": "O O Si O Si O Si O O O O Si O Si O O Si O O O O O O Si O O O O Si O O O Si Si Si O O Si O O Si O Si O O Si Si O O Si O Si Si O Si Si O O O O O O O O O O O Si O O Si Si Hf O O Hf O Hf Hf O O O O O O Hf O Hf O O O O O Hf Hf O Hf Hf O O Hf Hf O O Hf Hf Hf O O Hf O Hf O O O O O O Hf Hf O O O Hf O Hf O O O O O O O O O O O O Hf O O O Hf Hf Mg B O Mg O O O Mg O B O B O Mg O O O B", "tags": "111000110001001010101111110011110111101001001100010100001011100110110101222222112212222211212222122111211211212111222212121211211121111121121121111111111111111111", "positions_angstrom": [[6.844, 2.62, 10.392], [3.578, 6.358, 9.788], [0.525, 6.324, 11.211], [10.055, 2.446, 9.278], [4.059, 4.326, 6.328], [10.076, 6.903, 8.12], [2.633, 7.323, 13.05], [4.825, 2.377, 12.004], [9.13, 8.247, 6.241], [6.52, 6.773, 8.083], [8.006, 0.011, 6.173], [3.994, 7.851, 10.334], [5.602, 4.932, 6.262], [1.937, 6.441, 6.02], [1.149, 7.316, 10.064], [5.473, 0.71, 6.911], [6.775, 5.316, 12.31], [7.048, 4.171, 8.315], [9.859, 7.198, 11.885], [9.766, 10.467, 8.026], [8.847, 0.371, 10.498], [5.606, 7.973, 10.236], [3.482, 9.179, 9.475], [3.495, 0.324, 9.566], [4.801, 4.079, 9.899], [8.172, 9.22, 12.238], [3.003, 5.303, 5.482], [2.064, 6.485, 7.645], [1.754, 1.325, 12.067], [7.269, 4.024, 13.147], [2.07, 3.96, 9.753], [3.496, 6.562, 14.17], [3.913, 1.186, 6.755], [8.372, 7.718, 11.609], [6.414, 4.04, 9.791], [5.023, 0.689, 10.008], [1.675, 6.193, 12.33], [9.46, 9.825, 6.536], [7.063, 5.182, 10.716], [7.665, 1.368, 8.368], [1.809, 9.397, 6.278], [8.126, 7.781, 10.022], [6.841, 5.403, 7.26], [6.835, 9.361, 8.287], [6.868, 0.699, 12.009], [0.578, 3.436, 10.244], [6.793, 7.977, 9.142], [0.389, 10.054, 5.752], [3.007, 0.001, 6.045], [4.584, 5.374, 14.065], [3.948, 2.685, 6.036], [3.442, 4.779, 9.369], [1.074, 7.456, 8.481], [0.328, 6.162, 5.715], [9.141, 1.09, 9.042], [9.542, 6.713, 6.593], [2.769, 1.654, 13.284], [3.537, 4.511, 7.809], [3.79, 3.939, 13.997], [5.198, 5.543, 12.543], [10.432, 4.895, 10.659], [3.166, 1.264, 8.2], [1.465, 8.93, 7.84], [0.858, 2.593, 11.598], [3.522, 8.015, 11.865], [2.218, 7.992, 5.516], [0.76, 0.216, 12.698], [5.843, 1.572, 11.07], [8.254, 5.712, 6.48], [2.461, 0.749, 10.73], [6.946, 0.243, 7.417], [4.175, 2.46, 13.496], [9.679, 8.566, 23.234], [2.675, 2.069, 21.665], [7.924, 4.473, 23.66], [7.927, 0.659, 22.145], [9.673, 2.071, 21.662], [4.426, 0.659, 22.148], [0.993, 5.002, 18.139], [0.85, 1.186, 20.011], [2.675, 7.317, 21.649], [0.927, 9.711, 23.666], [7.998, 0.669, 20.1], [7.93, 9.715, 23.666], [9.677, 4.79, 21.846], [6.177, 8.568, 23.238], [6.175, 10.044, 21.856], [0.928, 5.905, 22.128], [8.018, 8.459, 18.836], [8.242, 2.823, 15.298], [4.423, 9.714, 23.671], [7.618, 3.172, 19.567], [9.682, 7.317, 21.646], [2.677, 3.322, 23.247], [6.176, 3.326, 23.242], [7.924, 2.029, 23.618], [2.958, 7.155, 19.432], [9.675, 3.323, 23.244], [9.678, 10.044, 21.85], [7.541, 6.019, 20.016], [7.308, 1.757, 14.062], [2.664, 1.919, 19.548], [4.428, 2.027, 23.622], [4.464, 8.536, 19.165], [10.078, 7.987, 19.139], [0.927, 0.658, 22.144], [9.488, 2.039, 19.542], [0.151, 4.531, 16.266], [0.927, 7.269, 23.604], [0.804, 8.613, 15.489], [0.927, 4.467, 23.662], [7.955, 6.65, 17.056], [10.043, 3.691, 18.699], [7.724, 8.315, 16.043], [6.177, 4.79, 21.84], [7.93, 7.275, 23.6], [6.172, 2.07, 21.662], [2.678, 4.787, 21.848], [6.256, 7.666, 19.611], [7.927, 5.908, 22.126], [2.224, 3.567, 18.713], [4.428, 4.472, 23.662], [8.83, 5.804, 15.345], [2.676, 8.566, 23.236], [2.532, 6.261, 17.81], [6.262, 1.654, 19.53], [0.922, 2.024, 23.619], [4.614, 6.047, 20.014], [4.425, 0.814, 20.024], [6.309, 0.229, 18.001], [6.179, 7.32, 21.648], [7.511, 0.194, 15.266], [0.977, 6.319, 19.91], [1.526, 8.85, 19.052], [5.075, 3.146, 18.895], [9.767, 6.479, 17.986], [4.43, 7.274, 23.6], [7.523, 4.596, 17.252], [6.38, 4.669, 18.917], [2.677, 10.042, 21.853], [10.023, 9.115, 17.364], [6.143, 6.605, 17.955], [4.427, 5.906, 22.127], [8.092, 10.119, 17.153], [7.96, 9.038, 14.28], [10.102, 0.099, 13.358], [5.327, 1.842, 14.442], [7.342, 4.518, 15.096], [1.859, 8.481, 13.85], [2.621, 0.371, 18.196], [0.472, 6.731, 15.454], [4.476, 10.183, 18.221], [2.231, 9.117, 16.77], [10.173, 5.647, 15.624], [8.978, 0.83, 12.922], [8.242, 0.169, 11.748], [7.468, 6.802, 12.609], [9.12, 3.278, 16.931], [9.067, 1.328, 17.67], [9.932, 9.731, 14.41], [5.716, 5.477, 15.163], [2.012, 9.644, 17.995]]}, "run_times": ["melt and quench of 2 cells with the learned potential PET-MAD, 64 runs (162 atoms): 2,674 to 4,575 s each on 4 vCPUs (AMD EPYC, Intel Xeon).", "r²SCAN relaxation, 128 runs (162 atoms): 99 to 1,332 s each on 16 vCPUs (AMD EPYC, Intel Xeon).", "HSE06 single point, 4 runs (162 atoms): 365 to 832 s each on 16 vCPUs (AMD EPYC, Intel Xeon)."]}